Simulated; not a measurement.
{"property": "how strain changes a hop's barrier", "host": "silicon", "formula": "Si", "defect": "Sn on a site of Si paired with a vacancy of Si", "symbol": "Sn_Si–v_Si", "method": "Plane-wave PAW DFT, in a supercell of 256 sites with one k-point away from Γ, Gaussian smearing of 0.01 eV and no symmetry, at 0 K and without vibrations, dispersion or spin–orbit coupling. The starts are the lowest form and the highest saddle of the lowest path for long-range travel that a search with elastic bands had found in r²SCAN, without strain and with an older build. That path keeps the vacancy within 4.6 Å of the guest. r²SCAN relaxed the atoms to 0.005 eV/Å without strain, and to 0.01 at each strain of the series. The saddle, to twice those forces, came from a minimum-mode search that tested its curvature and order once but not its ends, and was mostly followed by relaxations across that mode and our own Newton steps along it. HSE06 and PBEsol each moved the atoms again, without strain. Each method has its own lattice and elastic constants, and its cutoff's middle is 450 eV in r²SCAN, 390 eV in HSE06 and 390 eV in PBEsol. Each relaxed cell was searched for lower electronic states, with an open shell's net spin held. A strained one starts from the unstrained structure and magnetic order, so another form may come lower under strain. Dipoles come from the stress less the perfect supercell's, averaged over the defect's own symmetry. Charged formation energies have Kumagai and Oba's correction, with r²SCAN's static permittivity and its slope in the strain. Their dipoles take the band edge's own slope, in place of the program's estimated offset. A barrier is a plain difference of energies.", "known_error": "This kind missed its check against measurements. The main methods missed five measured migration volumes, all small, by 93% of their mean size on average. Only one was in a host with a gap, germanium, where r²SCAN has the right sign but over twice the size. No saddle's anisotropy was checked. A migration volume can depend on the supercell's size, mostly in oxides and Ge. In r²SCAN a larger supercell changed 13 of 77 migration volumes by over 10% and 0.5 Å³, with a median of 19% among those. Ten of them were among the 32 in oxides, and two among the five in Ge.", "definitions": "Strain and stress are positive in tension. The conventional cell's a lies along x and its b in the plane of x and y, and tensors are listed as xx, yy, zz, yz, xz and xy. The elastic dipole is minus the formation energy's slope in the strain, with the atoms' chemical potentials fixed. The relaxation volume is that energy's slope in the pressure, where 1 Å³ is 6.24 meV/GPa. It's the crystal's change of volume at a fixed number of sites. An atom's listed neighbours are only its nearest, and may leave out bonds that are over about a tenth longer. So these volumes and the series leave out the new site that a vacancy's atom may take elsewhere, which its formation volume and enthalpy would include. A charged defect's values depend on where its electrons go, and have the Fermi level tied to the valence band's top unless they name the conduction band. Where a strain splits either edge, dipoles and slopes take its mean. The barrier is the saddle's energy over the lowest form's, which needn't lie beside it, and leaves out the defect's formation. The migration dipole is the saddle's less the mean over the lowest form's orientations, and a positive migration volume means that pressure raises the barrier. Under biaxial strain the crystal is a film on the named plane with a free face, and under uniaxial stress a bar along the named direction with free sides, both by linear elasticity. Slopes are for the printed orientation under each equivalent plane or direction. The series takes at each sign the one that lowers the energy most, as if the defect could turn, and does so for the form and the saddle separately, so it gives the easiest copy of this hop, which needn't be enough for long-range travel. The barrier's slopes hold only while a strain splits the lowest form's orientations by less than kT.", "notes": ["This charge needn't be the stable one at a given Fermi level."], "host_crystal": {"space_group": "Fd-3m", "a_b_c_Å": {"r²SCAN": [5.444, 5.444, 5.444], "HSE06": [5.439, 5.439, 5.439], "PBEsol": [5.432, 5.432, 5.432]}, "volume_per_atom_Å3": {"r²SCAN": 20.17, "HSE06": 20.11, "PBEsol": 20.04}, "bulk_modulus_GPa": {"r²SCAN": 97, "HSE06": 98, "PBEsol": 94}, "elastic_constants_in_r²SCAN_GPa": {"C11": 168, "C12": 61, "C44": 81}, "band_gap_eV": {"r²SCAN": 0.77, "HSE06": 1.14, "PBEsol": 0.47}, "gap_under_pressure_meV_per_GPa": {"r²SCAN": -17.7, "HSE06": -17.8, "PBEsol": -18.8}}, "lowest_form": {"charge": -1, "net_spin_μB": 1, "structure_in_r²SCAN": {"point_group_within_0.04_Å": "2/m", "in_words": "One Sn lies between the sites, with 6 Si at 2.81 to 2.85 Å. A site of Si, which in the perfect crystal has 4 neighbours at a mean 2.36 Å, is empty, with 3 Si at 2.26 to 2.29 Å from its middle. A second has the same distances. The largest moments, in μB, are 0.14 on Si, 0.14 on Si, 0.14 on Si and 0.14 on Si.", "nearest_atoms_Å": ["Sn 0.00 0.00 0.00", "Si -1.92 0.75 -1.92", "Si 1.92 -0.75 1.92", "Si -0.75 1.96 1.93", "Si 0.75 -1.96 -1.93", "Si 1.93 1.96 -0.75", "Si -1.93 -1.96 0.75"]}, "Bader_charges_and_volumes_in_r²SCAN": "Sn +0.45 e and 24.0 Å³", "elastic_dipole_eV": {"r²SCAN": [-7.4, -5.0, -7.4, -7.4, -5.0, -7.4], "HSE06": [-7.9, -5.5, -7.9, -7.6, -4.9, -7.6], "PBEsol": [-8.3, -6.0, -8.3, -6.8, -4.3, -6.8]}, "relaxation_volume_Å3": {"r²SCAN": -10.9, "HSE06": -11.6, "PBEsol": -12.9}, "relaxation_volume_with_the_Fermi_level_at_the_conduction_band_Å3": {"r²SCAN": -8.1, "HSE06": -8.7, "PBEsol": -9.9}}, "saddle": {"charge": -1, "net_spin_μB": 1, "structure_in_r²SCAN": {"point_group_within_0.04_Å": "1", "in_words": "One Sn has 4 Si at 2.53 to 2.55 Å, and lies on a site of Si, which in the perfect crystal has 4 neighbours at a mean 2.36 Å. One Si lies between the sites, with 5 Si at 2.60 to 2.71 Å and 1 Si at 2.89 Å. A site of Si, which in the perfect crystal has 4 neighbours at a mean 2.36 Å, is empty, with 3 Si at 2.05 to 2.18 Å from its middle. A site of Si, which in the perfect crystal has 4 neighbours at a mean 2.36 Å, is empty, with 3 Si at 2.12 to 2.17 Å from its middle. The host's other largest moves are Si by 0.39 Å, Si by 0.34 Å and Si by 0.31 Å. The largest moments, in μB, are 0.20 on Si, 0.12 on Si and 0.10 on Si.", "nearest_atoms_Å": ["Si -0.86 -0.11 0.57", "Sn 2.53 0.51 -1.54", "Si 0.85 1.76 -0.09", "Si 0.98 -0.90 2.31", "Si -2.64 0.53 -1.32", "Si -2.65 -2.06 1.18", "Si -0.19 -2.13 -1.38", "Si -1.55 1.68 2.33", "Si 1.09 -0.98 -2.98", "Si 4.00 -0.98 -0.10", "Si 4.02 1.95 -3.01"]}, "Bader_charges_and_volumes_in_r²SCAN": "Sn +0.16 e and 25.9 Å³; Si +0.22 e and 19.2 Å³", "elastic_dipole_eV": {"r²SCAN": [-11.0, -6.3, -10.1, -7.4, -5.1, -7.2], "HSE06": [-12.0, -7.2, -11.0, -7.5, -5.2, -7.2], "PBEsol": [-13.9, -5.1, -11.7, -4.2, -4.9, -5.2]}, "relaxation_volume_Å3": {"r²SCAN": -15.1, "HSE06": -16.4, "PBEsol": -17.5}, "relaxation_volume_with_the_Fermi_level_at_the_conduction_band_Å3": {"r²SCAN": -12.3, "HSE06": -13.6, "PBEsol": -14.5}}, "hop": {"largest_moves_between_its_ends": "Si by (0.8, 1.0, 1.3) Å", "barrier_eV": {"r²SCAN": 1.45, "HSE06": 1.45, "PBEsol": 1.15}, "migration_dipole_eV": {"r²SCAN": [-4.5, 0.3, -3.5, -7.4, -5.1, -7.2], "HSE06": [-4.9, -0.1, -3.9, -7.5, -5.2, -7.2], "PBEsol": [-6.4, 2.5, -4.2, -4.2, -4.9, -5.2]}, "migration_volume_Å3": {"r²SCAN": -4.2, "HSE06": -4.9, "PBEsol": -4.6}, "slopes_of_the_barrier": {"meV_per_%_of_biaxial_strain": {"(0 0 1)": {"r²SCAN": 16, "HSE06": 21, "PBEsol": 6}, "(0 1 0)": {"r²SCAN": 82, "HSE06": 87, "PBEsol": 125}, "(1 0 0)": {"r²SCAN": -1, "HSE06": 4, "PBEsol": -34}}, "meV_per_%_of_strain_under_uniaxial_stress": {"[1 1 0]": {"r²SCAN": 84, "HSE06": 87, "PBEsol": 59}, "[1 -1 0]": {"r²SCAN": -69, "HSE06": -67, "PBEsol": -53}, "[1 0 -1]": {"r²SCAN": -16, "HSE06": -14, "PBEsol": 5}, "[0 1 1]": {"r²SCAN": 78, "HSE06": 82, "PBEsol": 30}, "[1 0 1]": {"r²SCAN": 93, "HSE06": 96, "PBEsol": 111}, "[0 1 -1]": {"r²SCAN": -79, "HSE06": -79, "PBEsol": -61}}}, "classical_rates_with_an_assumed_prefactor_of_1e13_per_s": {"at_400_°C": {"log10_of_hops_per_s": {"r²SCAN": 2.2, "HSE06": 2.2, "PBEsol": 4.4}, "factor_at_1_GPa_of_pressure": {"r²SCAN": 1.6, "HSE06": 1.7, "PBEsol": 1.6}, "range_of_the_methods_in_decades": 2.2}, "at_1000_°C": {"log10_of_hops_per_s": {"r²SCAN": 7.3, "HSE06": 7.3, "PBEsol": 8.5}, "factor_at_1_GPa_of_pressure": {"r²SCAN": 1.3, "HSE06": 1.3, "PBEsol": 1.3}, "range_of_the_methods_in_decades": 1.2}}}, "agreement_of_the_methods": "Each of the defect's volumes and slopes has 3 methods. Of the 14 that aren't close to zero, they differ on the sign of 2 (the biaxial slope for the barrier on (1 0 0) and the uniaxial slope for the barrier on [1 0 -1]), and their range is a median 23% of the largest size.", "series_in_r²SCAN": {"hydrostatic_pressure": {"volume_change_%": [-1.5, 0.0, 1.5], "pressure_GPa": [1.5, 0.0, -1.4], "lowest_form": {"mean_distance_from_Sn_to_its_6_nearest_Si_Å": [2.813, 2.836, 2.859], "mean_distance_from_an_empty_site_of_Si_to_its_neighbours_less_any_that_has_left_its_site_Å": [2.257, 2.278, 2.3]}, "saddle": {"mean_distance_from_Sn_to_its_4_nearest_Si_Å": [2.529, 2.54, 2.55], "mean_distance_from_an_empty_site_of_Si_to_its_neighbours_less_any_that_has_left_its_site_Å": [2.108, 2.131, 2.154]}, "barrier_eV": [1.406, 1.446, 1.482]}, "biaxial_strain_on_(0 0 1)_unless_another_is_named": {"strain_%": [-2.0, -1.0, 0.0, 1.0, 2.0], "stress_GPa": [-3.91, -1.9, 0.0, 1.78, 3.46], "volume_change_per_unit_strain": 1.27, "lowest_form": {"plane": ["(0 1 0)", "(0 1 0)", null, "(0 0 1)", "(0 0 1)"], "mean_distance_from_Sn_to_its_6_nearest_Si_Å": [2.797, 2.817, 2.836, 2.855, 2.876], "mean_distance_from_an_empty_site_of_Si_to_its_neighbours_less_any_that_has_left_its_site_Å": [2.238, 2.258, 2.278, 2.295, 2.312]}, "saddle": {"plane": ["(0 1 0)", "(0 1 0)", null, "(1 0 0)", "(1 0 0)"], "mean_distance_from_Sn_to_its_4_nearest_Si_Å": [2.527, 2.533, 2.54, 2.55, 2.559], "mean_distance_from_an_empty_site_of_Si_to_its_neighbours_less_any_that_has_left_its_site_Å": [2.08, 2.106, 2.131, 2.149, 2.17]}, "barrier_eV": [1.299, 1.381, 1.446, 1.468, 1.485]}, "uniaxial_stress_along_[1 1 0]_unless_another_is_named": {"strain_%": [-1.0, 0.0, 1.0], "stress_GPa": [-1.76, 0.0, 1.69], "volume_change_per_unit_strain": 0.59, "lowest_form": {"direction": ["[1 1 0]", null, "[1 -1 0]"], "mean_distance_from_Sn_to_its_6_nearest_Si_Å": [2.826, 2.836, 2.843], "mean_distance_from_an_empty_site_of_Si_to_its_neighbours_less_any_that_has_left_its_site_Å": [2.274, 2.278, 2.289]}, "saddle": {"direction": ["[1 0 1]", null, "[0 1 -1]"], "mean_distance_from_Sn_to_its_4_nearest_Si_Å": [2.537, 2.54, 2.544], "mean_distance_from_an_empty_site_of_Si_to_its_neighbours_less_any_that_has_left_its_site_Å": [2.123, 2.131, 2.143]}, "barrier_eV": [1.421, 1.446, 1.461]}}, "run_times": ["r²SCAN relaxation and search for lower states of the perfect supercell, in the DFT code (256 atoms): 158 s on 16 vCPUs (AMD EPYC).", "r²SCAN relaxation and search for lower states, in the DFT code (255 atoms): 1,094 s on 16 vCPUs (AMD EPYC).", "r²SCAN relaxations and searches for lower states under strain of the perfect supercell, in the DFT code, 8 runs (256 atoms): 170 to 340 s each on 16 vCPUs (AMD EPYC).", "r²SCAN relaxations and searches for lower states under strain, in the DFT code (255 atoms): 1,871 s on 16 vCPUs (AMD EPYC).", "r²SCAN saddle search and search for lower states, in the DFT code (255 atoms): 2,767 s on 16 vCPUs (AMD EPYC).", "r²SCAN saddle searches and searches for lower states under strain, in the DFT code (255 atoms): 9,274 s on 16 vCPUs (AMD EPYC).", "HSE06 relaxation and search for lower states of the perfect supercell, in the DFT code (256 atoms): 30 s on one H200.", "HSE06 relaxation and search for lower states, in the DFT code (255 atoms): 62 s on one H100.", "HSE06 saddle search and search for lower states, in the DFT code (255 atoms): 105 s on one H200.", "PBEsol relaxation and search for lower states of the perfect supercell, in the DFT code (256 atoms): 60 s on 16 vCPUs (AMD EPYC).", "PBEsol relaxation and search for lower states, in the DFT code (255 atoms): 290 s on 16 vCPUs (AMD EPYC).", "PBEsol saddle search and search for lower states, in the DFT code (255 atoms): 1,390 s on 16 vCPUs (AMD EPYC)."]}